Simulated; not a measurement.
{"molecule": "Ta(tBu)F4", "what": "The cross section and rate for the ionisation of (tert-butyl)tetrafluorotantalum by electrons, with its polarisability, in the gas", "formula": "C4H9F4Ta", "ligands": {"tBu": "tert-butyl"}, "about": "Each species is calculated as one molecule in vacuum, in its lowest form found. Molecules are chosen to fill series, and some have never been made.", "series": ["The ions of TaF4X, in the gas"], "method": {"structure": "The lowest form found of the neutral, a singlet, from starts that the learned potential OrbMol-v2 proposed. It was relaxed in ωB97X-D3(BJ), in PySCF.", "cross_section": "The binary-encounter-Bethe (BEB) model of Kim and Rudd (Phys. Rev. A 50, 3954), a formula with no fitted constant, on the binding and kinetic energies of Hartree–Fock orbitals from PySCF 2.15.1. Those are in def2-TZVP. The level with the largest share (100%) of the orbital that ωB97X-D3(BJ)'s ion lacks is moved to ωB97M-V's vertical ionisation energy, as is any that lies above that, and the others keep Hartree–Fock's energies, which are often too deep. The rates depend strongly on those levels, so they're rougher than the peak. It's the total over all the ions that a collision gives, but leaves out excitation followed by autoionisation. Orbitals of like energies are listed together. Atoms beyond Ne have that basis uncontracted, and SBKJC core potentials, after Huo and Kim (Chem. Phys. Lett. 319, 576). Ionisation from those cores is left out.", "on_G₀W₀'s_levels": "The same sum, on ωB97X-D3(BJ)'s orbitals in that basis, with their binding energies from PySCF's G₀W₀ (density-fitted, by analytic continuation), and with no level moved. Each estimates a band of the photoelectron spectrum, without spin–orbit coupling, though beyond about 20 eV a real band often breaks up into satellites. Levels that DFT puts deeper than 40 eV only keep DFT's energies, and are marked so. A level's make-up is Löwdin's, in the free atoms' orbitals.", "dipole_and_polarisability": "ωB97M-V without its VV10 term, in PySCF, with all electrons in x2c-TZVPPall and diffuse functions. The polarisability is the electronic part alone, from the dipole in small static fields."}, "checks_against_measurements": ["On 1 measured peak cross section of a transition metal's compound, BEB on Hartree–Fock's levels is off by 0.30 Å² (2.0%), but that is too few to judge. BEB on G₀W₀'s levels is off by 9.7%.", "The rates, and the cross sections away from the peak, aren't checked.", "On 23 measured first photoelectron bands of transition metals' compounds (mostly closed shells), G₀W₀ is off by a mean of 0.25 eV (2.6%) and at most 0.7 eV, which passes the limit of 5% that was set beforehand. Their deeper levels aren't checked.", "On 16 measured polarisabilities (of hydrides, halides, three metallocenes and OsO4), ωB97M-V is off by a mean of 0.31 Å³ (3.6%), which passes the limit of 6% that was set beforehand, as do its trends. It had no case like this one, so this counts as unchecked."], "vertical_ionisation_energy_eV": {"ωB97M-V": 10.19, "PBE0-D3(BJ)": 10.04, "r²SCAN-D4": 9.83, "B2GP-PLYP-D3(BJ)": 10.2}, "Hartree–Fock_orbitals_[binding_eV,kinetic_eV,electrons]": [[11.3, 37.3, 2, "moved to the ionisation energy"], [13.6, 34.0, 4], [14.7, 29.0, 2], [15.3, 29.8, 4], [16.7, 70.9, 2], [16.8, 46.1, 4], [17.2, 59.6, 2], [17.3, 84.0, 4], [17.7, 72.3, 2], [17.9, 54.4, 2], [17.9, 82.1, 2], [18.1, 68.6, 2], [18.6, 75.3, 4], [19.4, 71.3, 2], [19.6, 78.7, 2], [20.0, 78.5, 2], [21.0, 35.6, 2], [26.1, 34.7, 4], [30.2, 34.9, 2], [41.7, 107.2, 4], [42.9, 104.3, 4], [53.5, 47.6, 6], [92.1, 36.2, 2], [306.2, 435.9, 8], [715.4, 1013.4, 8]], "BEB_cross_section_Å²": {"12 eV": 0.212, "15 eV": 0.736, "20 eV": 3.17, "30 eV": 8.6, "50 eV": 14.0, "70 eV": 15.9, "100 eV": 16.5, "200 eV": 14.2, "500 eV": 8.97, "1000 eV": 5.6}, "its_peak": {"eV": 96, "Å²": 16.5}, "BEB_rate_coefficient_for_Maxwellian_electrons_m³_per_s": {"kT = 2 eV": {"value": 1.4e-16, "with_the_methods'_highest_and_lowest_ionisation_energies": [1.4e-16, 1.6e-16]}, "kT = 3 eV": {"value": 1.4e-15, "with_the_methods'_highest_and_lowest_ionisation_energies": [1.4e-15, 1.6e-15]}, "kT = 5 eV": {"value": 1.2e-14, "with_the_methods'_highest_and_lowest_ionisation_energies": [1.2e-14, 1.3e-14]}, "kT = 10 eV": {"value": 8.2e-14, "with_the_methods'_highest_and_lowest_ionisation_energies": [8.2e-14, 8.4e-14]}}, "on_G₀W₀'s_levels": {"G₀W₀_levels_[binding_eV,kinetic_eV,electrons,make-up]": [[10.4, 38.8, 2, "51% C 2p"], [12.6, 34.8, 4, "73% C 2p, 24% H 1s"], [13.8, 31.2, 2, "56% C 2p, 39% H 1s"], [14.1, 41.7, 2, "47% C 2p, 29% H 1s"], [14.2, 70.0, 2, "66% F 2p, 21% C 2p"], [14.4, 56.3, 2, "46% F 2p, 33% C 2p"], [14.8, 83.9, 6, "92% F 2p"], [15.2, 76.0, 4, "83% F 2p"], [15.6, 77.7, 2, "90% F 2p"], [15.7, 38.4, 2, "56% C 2p, 21% H 1s"], [15.7, 51.9, 2, "44% F 2p, 36% C 2p"], [16.2, 53.4, 2, "48% F 2p, 26% C 2p"], [16.3, 33.0, 2, "57% C 2p, 20% H 1s"], [16.3, 69.0, 2, "68% F 2p"], [16.8, 67.8, 2, "76% F 2p, 21% Ta 5d"], [17.1, 76.8, 4, "80% F 2p"], [18.7, 36.4, 2, "37% C 2p, 30% C 2s"], [23.0, 35.6, 4, "48% C 2s, 32% H 1s"], [25.9, 35.6, 2, "65% C 2s"], [35.8, 109.7, 4, "94% F 2s"], [36.6, 105.3, 4, "85% F 2s"], [48.0, 46.8, 6, "94% Ta 5p", "DFT's"], [82.3, 36.6, 2, "97% Ta 5s", "DFT's"], [280.1, 435.5, 8, "99% C 1s", "DFT's"], [673.8, 1012.9, 8, "100% F 1s", "DFT's"]], "BEB_cross_section_Å²": {"12 eV": 0.178, "15 eV": 1.03, "20 eV": 4.76, "30 eV": 11.1, "50 eV": 17.0, "70 eV": 19.0, "100 eV": 19.4, "200 eV": 16.5, "500 eV": 10.3, "1000 eV": 6.4}, "its_peak": {"eV": 91, "Å²": 19.5}, "BEB_rate_coefficient_for_Maxwellian_electrons_m³_per_s": {"kT = 2 eV": 1.8e-16, "kT = 3 eV": 2e-15, "kT = 5 eV": 1.7e-14, "kT = 10 eV": 1.1e-13}, "agreement": "Its first level, at 10.37 eV, is 2% above ωB97M-V's vertical ionisation energy without its spin–orbit shift. Its peak is 18% above that on Hartree–Fock's levels, and its rate at kT = 3 eV is 38% above theirs."}, "in_ωB97M-V": {"dipole_moment_D": 2.78, "mean_polarisability_Å³": 13.6}, "atoms_in_ωB97X-D3(BJ)_Å": "Ta 0.000 0.000 0.000; C 1.966 1.831 -1.231; C 1.865 0.315 -0.980; C 2.952 -0.152 0.006; C 1.969 -0.461 -2.301; H 1.899 2.413 -0.299; H 2.942 2.057 -1.697; H 1.184 2.189 -1.920; H 2.872 -1.228 0.231; H 3.946 0.015 -0.445; H 2.918 0.403 0.956; H 1.874 -1.547 -2.149; H 1.194 -0.155 -3.020; H 2.955 -0.268 -2.760; F 0.078 -1.493 1.122; F -1.254 1.301 -0.483; F 0.496 1.082 1.465; F -0.713 -1.107 -1.349", "run_times": ["ωB97X-D3(BJ) relaxations of a neutral species, with its vibrations, and its single points in four functionals and with spin–orbit coupling, and its ions at that structure, its Hartree–Fock orbitals and its dipole in small fields, in PySCF (18 atoms): 1,294 s on 8 vCPUs (AMD EPYC).", "ωB97X-D3(BJ) single points of a neutral and its cation, with the neutral's Hartree–Fock orbitals and G0W0 levels, in PySCF (18 atoms): 168 s on 8 vCPUs (AMD EPYC)."]}